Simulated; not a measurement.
{"formula": "MoSi2", "space_group": "I4/mmm", "property": "relaxed structure and ground state", "method": {"name": "vdW-DF2", "program": "VASP 6.6.1", "in_general": "The crystal is relaxed with density functional theory in VASP, a plane-wave PAW code, using vdW-DF2, a nonlocal van der Waals functional, with spin. DFT starts from a learned potential's guess (PET-MAD or PET-OMat) where that lies near the starting structure, and from the starting structure too where the guess goes far. A few collinear magnetic orders are tried wherever a moment survives, and the relaxation keeps the starting symmetry unless such an order lowers it. All this is at 0 K, for perfectly ordered crystals, without zero-point energy, spin–orbit coupling or a Hubbard U. VASP gives the energies, forces and stresses, and our own optimiser moves the atoms and the cell, with the stress corrected for the finite cutoff."}, "values": {"volume_Å3_per_atom": 14.43, "density_g_per_cm3": 5.84, "formation_energy_eV_per_atom": -0.036, "band_gap_eV": 0.0, "magnetic_order": "none"}, "structure": {"cell": {"a": 3.289, "c": 8.005}, "sites": [["Mo", "2a", 0, 0, 0], ["Si", "4e", 0, 0, 0.3363]], "relaxed_in": "vdW-DF2", "starting_structure": "a measured one from the Crystallography Open Database", "before_relaxation": {"space_group": "I4/mmm", "cell": {"a": 3.2, "c": 7.861}, "sites": [["Mo", "2a", 0, 0, 0], ["Si", "4e", 0, 0, 0.333]]}}, "measured": ["Measured at an unlisted temperature: a = 3.200 Å and c = 7.861 Å (Zeitschrift für Physikalische Chemie (Leipzig) 128, 39, 1927; COD 1010282). Cells that old were often given in kX units, and so may be 0.2% too short. The relaxed volume is 7.6% larger. In the measured cell, the relaxed fractional coordinates put every atom within 0.03 Å of its measured place."], "notes_on_the_results": {"notes": ["Relaxed MoSi₂: space group I4/mmm, 3 atoms in the primitive cell, 14.43 Å³ per atom, 5.84 g/cm³", "Neighbours: Mo has 10 Si (8 at 2.67 and 2 at 2.69 Å) and 4 Mo at 3.29 Å. Si has 5 Si (1 at 2.62 and 4 at 2.70 Å) and 5 Mo (4 at 2.67 and 1 at 2.69 Å).", "Formation energy: −0.036 eV per atom, from bcc Mo (space group Im-3m) and Si (space group Fd-3m).", "Magnetism: no moments. No lower state came from starting with parallel spins.", "Band gap (vdW-DF2): none, so it is a metal. Its electrons could fill whole bands, but these overlap the next by at least 0.87 eV. The density of states at the Fermi level, averaged over about 0.1 eV, is 0.08 per eV per atom."]}, "run_times": {"this_calculation": ["VASP, vdW-DF2 single point, 3 runs (3 atoms, light settings): from 18 s (512 k-points) to 28 s (512 k-points, spin-polarised) on 16 vCPUs, summing to 69 s.", "The learned potential PET-OMat, finite-difference Hessian to precondition DFT's relaxation, 2 runs (3 atoms): 13 to 14 s each on 4 vCPUs (Intel Xeon).", "VASP, vdW-DF2 relaxation, 2 runs (3 atoms): 77 s (512 k-points, 4 steps) and 1.9 min (3,087 k-points, 3 steps) on 16 vCPUs.", "VASP, vdW-DF2 single point with band energies (3 atoms, 972 k-points, bands at 284 k-points): 30 s on 16 vCPUs (Intel Xeon).", "Together these used 79 vCPU-minutes."]}}